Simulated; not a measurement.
{"formula": "Hf6AuIn", "space_group": "Pm-3", "property": "Mössbauer parameters", "of": {"nucleus": "197Au"}, "method": {"name": "r²SCAN", "program": "dft", "known_error": "In our tests on ten salts, and no alloy, its splittings missed the measured ones by 0.4 mm/s on average, and by as much where they were small."}, "notes": ["The parameters are for atoms at rest. They are calculated with harder PAW data than usual. Velocities are for the γ ray of 77.3 keV.", "The line was fitted to shifts from −1.47 to +2.45 mm/s, so one outside that range may be further off.", "The values leave out spin–orbit coupling."], "structure": {"cell": {"a": 5.504}, "sites": [["Hf", "6f", 0.2465, 0, 0.5], ["Au", "1a", 0, 0, 0], ["In", "1b", 0.5, 0.5, 0.5]], "relaxed_in": "r²SCAN", "starting_structure": "a guess, made by putting other elements into a known structure and scaling its cell"}, "values": {"sites": {"Au": {"isomer_shift_mm_per_s": null, "quadrupole_splitting_mm_per_s": 0}}}, "ground_state": {"method": "r²SCAN", "program": "dft", "energy_above_hull_meV_per_atom": 44, "magnetic_order": "none"}, "notes_on_the_results": {"notes": ["At Au the isomer shift comes out as +4.29 mm/s.", "By Löwdin's projections, Au's d orbitals hold 9.42 electrons. These counts move charge from anions to cations, so they compare only between sites with like neighbours, and to about 0.03 electron.", "The isomer shift is against a source in Pt, from the density at the nucleus by a straight line that is fitted to the measured shifts of 12 sites. It misses those by nearly a fifth of their range, so the shift isn't given as a value."]}, "run_times": {"this_property": ["r²SCAN single point with electric field gradients (8 atoms, 2,662 k-points, 800 eV cutoff): 87 s on 16 vCPUs (Intel Xeon).", "r²SCAN single point with electric field gradients (8 atoms, 1,024 k-points, 800 eV cutoff): 85 s on 4 vCPUs (Intel Xeon).", "r²SCAN single point (8 atoms, 9×9×9 k-mesh): 42 s on 4 vCPUs (Intel Xeon).", "Together these used 32 vCPU-minutes."]}}